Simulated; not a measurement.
{"formula": "VW3P8", "space_group": "Cm", "property": "electric field gradients and quadrupole couplings", "method": {"name": "r²SCAN", "program": "dft", "known_error": "In our tests on 74 crystals, none a known magnet or with a U, 83 quadrupole couplings lay typically 10% from the measured ones, but small ones can be far off, and in four salts with nearly degenerate d orbitals Fe's Mössbauer splittings were mostly 1.6 to 3 times too large."}, "notes": ["The gradients are for atoms at rest. Vzz is the tensor's principal value of largest size. A coupling is the size of eQVzz/h, for the isotope's tabulated quadrupole moment Q (Stone, IAEA, INDC(NDS)-0833, 2021). A site's number counts its element's sites in the structure's order.", "Spin–orbit coupling is left out, which can move the gradients at and beside W. In our tests it moved some heavy elements' by next to nothing, and Bi's in Bi₂Se₃ by over half.", "We haven't compared a gradient at W1, W2 and W3 with measurement, so the known error doesn't cover it.", "The gradients are those of the magnetic state, whose order, uneven filling of the orbitals or slight distortion can give a site a gradient or an asymmetry that the structure's symmetry forbids. Where it makes a site's atoms differ, the largest is given. An NQR line leaves out the hyperfine field of that order, which would split it."], "caution": "Some of these results are doubtful; see the notes after them.", "values": {"sites": {"V": {"Vzz_1e21_V_per_m2": 3.09, "asymmetry": 0.56, "Vzz_axis": "along b", "isotope": "51V", "quadrupole_coupling_size_MHz": 3.89, "highest_NQR_line_MHz": 0.806}, "W1": {"Vzz_1e21_V_per_m2": 15.7, "asymmetry": 0.39}, "W2": {"Vzz_1e21_V_per_m2": 17.4, "asymmetry": 0.15}, "W3": {"Vzz_1e21_V_per_m2": 18.3, "asymmetry": 0.15}, "P1": {"Vzz_1e21_V_per_m2": -6.72, "asymmetry": 0.4}, "P2": {"Vzz_1e21_V_per_m2": -2.33, "asymmetry": 0.55}, "P3": {"Vzz_1e21_V_per_m2": -2.67, "asymmetry": 0.12}, "P4": {"Vzz_1e21_V_per_m2": -6.59, "asymmetry": 0.71}, "P5": {"Vzz_1e21_V_per_m2": -6.18, "asymmetry": 0.61}, "P6": {"Vzz_1e21_V_per_m2": -2.6, "asymmetry": 0.06}, "P7": {"Vzz_1e21_V_per_m2": -2.61, "asymmetry": 0.82}, "P8": {"Vzz_1e21_V_per_m2": -5.96, "asymmetry": 0.75}}}, "structure": {"cell": {"a": 8.482, "b": 3.175, "c": 12.96, "beta": 95.67}, "sites": [["V", "2a", 0, 0, 0], ["W", "2a", 0.1169, 0, 0.8001], ["W", "2a", 0.5042, 0, 0.503], ["W", "2a", 0.6112, 0, 0.2938], ["P", "2a", 0.1778, 0, 0.1572], ["P", "2a", 0.2082, 0, 0.4481], ["P", "2a", 0.4108, 0, 0.8555], ["P", "2a", 0.4317, 0, 0.1305], ["P", "2a", 0.6852, 0, 0.6644], ["P", "2a", 0.7066, 0, 0.9502], ["P", "2a", 0.9074, 0, 0.3464], ["P", "2a", 0.9363, 0, 0.6377]], "relaxed_in": "r²SCAN", "starting_structure": "a guess, made by putting other elements into another crystal's structure, and relaxing or resizing it with learned potentials"}, "ground_state": {"method": "r²SCAN", "program": "dft", "energy_above_hull_meV_per_atom": 22, "magnetic_order": "ferromagnetic", "kind_of_order_is_decided_in_this_method": false}, "notes_on_the_results": {"notes": ["By Löwdin's projections, V's d orbitals hold 4.09 electrons, and dxy + dx²−y² − (dxz + dyz)/2 − dz² is +0.11, with z along the axis of Vzz. These counts move charge from anions to cations, so they compare only between sites with like neighbours, and to about 0.03 electron. A positive imbalance makes Vzz more positive, but uneven p orbitals, which aren't counted, often outweigh it.", "At W1, W2, W3, P1, P2, P3, P4, P5, P6, P7 and P8, a coarser mesh of k-points may change the gradient by up to a quarter, or by 0.04 × 10²¹ V/m² where it is small.", "Where the asymmetry is near 1, Vzz's sign and axis say little.", "The remaining notes are on the crystal's structure and ground state.", "The magnetic order is undecided, since the lowest states are too close to rank with confidence. DFT often gives a metal weak moments that the real one lacks, so this one's may not be real."]}, "run_times": {"this_property": ["r²SCAN single point with electric field gradients, 2 runs (12 atoms, spin-polarised): 56 s (576 k-points) and 1.9 min (1,152 k-points) on 16 vCPUs (AMD EPYC).", "r²SCAN single point (12 atoms, 588 k-points, spin-polarised): 95 s on 16 vCPUs (AMD EPYC).", "Together these used 71 vCPU-minutes."]}}